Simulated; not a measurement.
{"material": "ZrPt₃ on 3C-SiC(001)", "family": "contacts to silicon carbide", "design": {"semiconductor": "3C-SiC", "face": "(001)", "contact": "ZrPt3"}, "name": "ZrPt₃ on 3C-SiC(001)", "semiconductor": "3C-SiC", "semiconductor_face": "(001)", "contact": "ZrPt3", "contact_structure": "relaxed from COD 1522858", "contact_space_group": "Pm-3m", "spin": "none, so any magnetic order is left out", "terminating_element": null, "segregated_element": null, "method": "Periodic cells of alternating semiconductor and contact, each with two interfaces and its own orientation of the contact, which takes the strain. The learned potential PET-MAD chose each cell's endings and arrangement. Our DFT code then relaxed all but the semiconductor's middle in r²SCAN (PAW, 480 eV). A barrier joins r²SCAN's Fermi level to the bulk's HSE06 band edges through the electrostatic potential in that middle, with spin–orbit coupling in the valence edge. It and the interface energy are means of the cell's two interfaces. The interface energy is against the bulk semiconductor and the strained contact, whose strain energy is the learned potential's, at the chemical potentials given, which are in the middle of any range that is left free, and against the pure element for any added atoms. That with no reservoir has each cell at the potentials that favour it least, of those that the two crystals allow. A relaxation has settled once its forces are under 0.12 eV/Å and the next step promises under 0.03 eV, or once they are under 0.35 eV/Å and two steps have gained under 0.03 eV.", "check_against_measurements": {"summary": "This method failed its comparison with measurements on such contacts. Against 8 published barriers of cleanly laid or reacted contacts on bare 6H-SiC, it was 0.39 eV off (root mean square), and 0.18 eV too high on average. Seven more, on oxygen-covered 3C-SiC, were 0.71 eV too low. Over all 15, the difference between two contacts was 0.51 eV off, which is worse than the 0.41 eV of predicting none, and had the right sign in only 12 of 23 pairs that differ by 0.2 eV or more. Most compounds, and interface energies, are unchecked. The calculated gaps are 0.11 to 0.14 eV under the measured ones in Hara's thesis (Kyoto University). So these values are this method's, and aren't known to be a real contact's.", "properties": {}}, "notes": ["with one cell, the barrier is that of the arrangement found, and another search could give a different one", "every interface is clean and at 0 K; the search lets the outer 3 to 4 Å of each crystal mix, which for a reactive metal can take up most or all of the contact, as that may be only 11 Å thick", "the search is short and can miss the lowest arrangement, and the barriers have no image lowering or band bending", "the k-mesh is shifted to leave out the zone's centre, so states at a band's very edge aren't sampled; a negative barrier means that the Fermi level lies in the band, and its size is rough", "VASP supplied the band edges' small steps from the k-mesh to the true extrema, and the spin–orbit shift"], "electron_barrier_eV": 0.68, "hole_barrier_eV": 1.54, "hse06_band_gap_eV": 2.22, "interface_energy_J_per_m2": 1.14, "interface_energy_with_no_reservoir_J_per_m2": 1.95, "values_are": "means over the cells", "cells_without_a_result": 0, "barrier_standard_error_eV": 0.27, "barrier_standard_error_is": "from the 0.27 eV by which such a contact's cells usually scatter", "chemical_potentials_against_the_elements_eV": {"Si": -0.36, "C": -0.36, "Zr": -2.22, "Pt": -0.74}, "cells": [{"contact_face": "(100)", "contact_strains_percent": [-3.2, -3.2], "area_angstrom2": 75.8, "formula": "C80Pt51Si89Zr15", "electron_barrier_eV": 0.68, "hole_barrier_eV": 1.54, "interface_energy_J_per_m2": 1.14, "rough_electron_barriers_at_the_semiconductors_upper_and_lower_faces_from_the_field_in_its_middle_eV": [0.53, 0.82], "k_mesh": [4, 4, 1], "largest_force_eV_per_angstrom": 0.085, "relaxation_settled": true, "thickest_mixed_layer_angstrom": 0.6, "contact_atoms": 66, "contact_atoms_over_3.6_angstrom_from_the_semiconductors": 47, "structure_from_the_learned_potential": {"lattice_angstrom": [[6.157, 6.157, 0.0], [-6.157, 6.157, 0.0], [0.537, 1.387, 38.343]], "species": ["Zr", "Zr", "Pt", "Pt", "Pt", "Pt", "Zr", "Zr", "Zr", "Pt", "Pt", "Pt", "Pt", "Pt", "Pt", "Pt", "Pt", "Pt", "Si", "Si", "Si", "Si", "Si", "Si", "Si", "Si", "C", "C", "C", "C", "C", "C", "C", "C", "Si", "Si", "Si", "Si", "Si", "Si", "Si", "Si", "C", "C", "C", "C", "C", "C", "C", "C", "Si", "Si", "Si", "Si", "Si", "Si", "Si", "Si", "C", "C", "C", "C", "C", "C", "C", "C", "Si", "Si", "Si", "Si", "Si", "Si", "Si", "Si", "C", "C", "C", "C", "C", "C", "C", "C", "Si", "Si", "Si", "Si", "Si", "Si", "Si", "Si", "C", "C", "C", "C", "C", "C", "C", "C", "Si", "Si", "Si", "Si", "Si", "Si", "Si", "Si", "C", "C", "C", "C", "C", "C", "C", "C", "Si", "Si", "Si", "Si", "Si", "Si", "Si", "Si", "C", "C", "C", "C", "C", "C", "C", "C", "Si", "Si", "Si", "Si", "Si", "Si", "Si", "Si", "C", "C", "C", "C", "C", "C", "C", "C", "Si", "Si", "Si", "Si", "Si", "Si", "Si", "Si", "C", "C", "C", "C", "C", "C", "C", "C", "Si", "Si", "Si", "Si", "Si", "Si", "Si", "Si", "C", "C", "C", "C", "C", "C", "C", "C", "Si", "Si", "Si", "Si", "Si", "Si", "Si", "Si", "Pt", "Pt", "Pt", "Pt", "Pt", "Pt", "Pt", "Pt", "Si", "Pt", "Pt", "Zr", "Zr", "Pt", "Zr", "Pt", "Zr", "Pt", "Zr", "Pt", "Pt", "Pt", "Pt", "Pt", "Pt", "Pt", "Pt", "Pt", "Pt", "Pt", "Pt", "Pt", "Pt", "Pt", "Zr", "Zr", "Zr", "Zr", "Zr", "Pt", "Pt", "Pt", "Pt", "Pt", "Pt", "Pt", "Pt", "Pt", "Pt"], "cartesian_positions_angstrom": [[0.99, 4.235, -14.392], [2.106, 8.102, -14.381], [0.975, 10.52, -14.566], [-4.038, 7.974, -14.566], [3.366, 5.596, -14.548], [-0.268, 6.735, -14.55], [-2.711, 5.666, -14.139], [-0.353, 0.513, -14.134], [-1.531, 9.243, -14.206], [-1.53, 3.091, -14.326], [-3.284, 4.069, -12.148], [0.214, 2.103, -12.144], [-0.061, 10.681, -12.113], [-3.013, 7.8, -12.109], [-0.001, 5.028, -12.041], [3.072, 7.29, -12.033], [3.138, 4.597, -12.087], [-0.062, 7.725, -12.087], [-1.425, 1.589, -10.461], [-1.652, 4.578, -10.458], [1.57, 4.624, -10.363], [1.502, 7.703, -10.359], [-4.556, 7.72, -10.347], [1.48, 10.759, -10.351], [-1.52, 10.762, -10.315], [-1.559, 7.718, -10.311], [-1.541, 3.083, -9.296], [4.641, 6.196, -9.292], [-1.563, 6.127, -9.288], [-4.618, 6.161, -9.282], [1.538, 6.162, -9.246], [1.541, 3.094, -9.242], [1.534, 9.231, -9.24], [-1.54, 9.241, -9.2], [-0.014, 6.144, -8.184], [3.092, 6.177, -8.187], [0.002, 0.013, -8.179], [-3.081, 6.151, -8.177], [-0.01, 3.089, -8.179], [-3.071, 3.075, -8.179], [3.076, 3.09, -8.146], [0.001, 9.233, -8.145], [-0.002, 1.547, -7.087], [-3.078, 4.616, -7.087], [3.084, 7.702, -7.083], [-0.007, 4.618, -7.082], [-3.085, 7.692, -7.081], [0.004, 10.787, -7.08], [-0.007, 7.683, -7.081], [3.084, 4.638, -7.082], [1.539, 7.693, -5.993], [1.539, 4.625, -5.993], [4.619, 7.699, -5.989], [-1.542, 7.693, -5.988], [4.62, 4.625, -5.988], [-1.542, 4.618, -5.989], [-4.615, 4.619, -5.989], [1.536, 1.541, -5.989], [-1.54, 3.08, -4.899], [-1.541, 6.156, -4.898], [-4.618, 6.158, -4.9], [1.54, 3.082, -4.903], [1.539, 6.158, -4.899], [1.538, 9.234, -4.903], [-1.54, 9.237, -4.903], [4.619, 6.161, -4.898], [0.0, 0.0, -3.81], [0.0, 3.079, -3.81], [-3.079, 3.079, -3.81], [-3.079, 6.157, -3.81], [3.079, 3.079, -3.81], [3.079, 6.157, -3.81], [0.0, 6.157, -3.81], [0.0, 9.236, -3.81], [0.0, 1.539, -2.721], [0.0, 4.618, -2.721], [-3.079, 4.618, -2.721], [-3.079, 7.696, -2.721], [3.079, 4.618, -2.721], [3.079, 7.696, -2.721], [0.0, 7.696, -2.721], [0.0, 10.775, -2.721], [1.539, 10.775, -1.633], [1.539, 1.539, -1.633], [4.618, 7.696, -1.633], [-1.539, 4.618, -1.633], [-1.539, 7.696, -1.633], [4.618, 4.618, -1.633], [1.539, 4.618, -1.633], [1.539, 7.696, -1.633], [-4.618, 6.157, -0.544], [1.539, 3.079, -0.544], [-1.539, 3.079, -0.544], [-1.539, 6.157, -0.544], [-1.539, 9.236, -0.544], [4.618, 6.157, -0.544], [1.539, 6.157, -0.544], [1.539, 9.236, -0.544], [-3.079, 3.079, 0.544], [-3.079, 6.157, 0.544], [0.0, 0.0, 0.544], [0.0, 3.079, 0.544], [0.0, 6.157, 0.544], [0.0, 9.236, 0.544], [3.079, 3.079, 0.544], [3.079, 6.157, 0.544], [-3.079, 4.618, 1.633], [-3.079, 7.696, 1.633], [0.0, 1.539, 1.633], [0.0, 4.618, 1.633], [0.0, 7.696, 1.633], [0.0, 10.775, 1.633], [3.079, 4.618, 1.633], [3.079, 7.696, 1.633], [4.618, 7.696, 2.721], [-1.539, 4.618, 2.721], [-4.618, 4.618, 2.721], [1.539, 1.539, 2.721], [1.539, 4.618, 2.721], [1.539, 7.696, 2.721], [-1.539, 7.696, 2.721], [4.618, 4.618, 2.721], [-1.539, 3.079, 3.81], [-1.539, 6.157, 3.81], [-4.618, 6.157, 3.81], [1.539, 3.079, 3.81], [1.539, 6.157, 3.81], [1.539, 9.236, 3.81], [-1.539, 9.236, 3.81], [4.618, 6.157, 3.81], [-0.0, -0.002, 4.899], [0.001, 3.077, 4.899], [-3.078, 3.076, 4.899], [-3.078, 6.154, 4.898], [3.079, 3.076, 4.899], [3.08, 6.156, 4.898], [0.001, 6.154, 4.897], [-0.0, 9.233, 4.899], [-0.005, 10.773, 5.99], [3.078, 7.694, 5.99], [0.003, 4.617, 5.991], [3.08, 4.617, 5.99], [0.001, 7.691, 5.988], [0.0, 1.537, 5.991], [-3.079, 4.614, 5.991], [-3.076, 7.692, 5.99], [1.534, 10.768, 7.076], [-1.536, 4.617, 7.076], [-1.54, 1.535, 7.078], [-1.536, 7.691, 7.079], [-4.615, 7.69, 7.077], [4.615, 4.616, 7.084], [1.545, 4.618, 7.08], [1.538, 7.688, 7.079], [1.552, 3.078, 8.164], [-1.535, 9.228, 8.174], [-1.535, 3.078, 8.168], [-4.623, 6.146, 8.17], [1.528, 9.224, 8.17], [4.608, 6.159, 8.179], [-1.531, 6.152, 8.177], [1.545, 6.156, 8.186], [3.087, 3.074, 9.263], [-3.085, 3.074, 9.239], [0.017, 3.074, 9.243], [6.148, 6.152, 9.259], [-3.079, 6.144, 9.25], [-0.006, 9.227, 9.273], [3.08, 6.154, 9.288], [0.009, 6.154, 9.272], [-3.096, 7.682, 10.328], [0.01, 1.546, 10.324], [-0.016, 10.77, 10.348], [3.097, 4.604, 10.369], [-3.085, 4.591, 10.331], [3.079, 7.724, 10.371], [0.02, 4.611, 10.352], [-0.0, 7.679, 10.389], [-4.622, 4.698, 11.428], [-1.588, 7.631, 11.441], [-4.63, 7.66, 11.464], [-1.503, 1.611, 11.438], [-1.528, 4.494, 11.401], [1.546, 4.557, 11.464], [-1.521, 10.776, 11.531], [1.552, 7.815, 11.494], [2.183, 6.154, 13.073], [-1.766, 6.003, 13.157], [4.825, 6.264, 13.194], [-4.627, 6.151, 13.242], [1.659, 3.047, 13.217], [1.011, 9.417, 13.211], [-1.804, 9.121, 13.247], [-1.38, 3.084, 13.289], [0.139, 7.193, 13.678], [3.879, 6.98, 15.663], [-1.024, 4.472, 15.669], [0.244, 1.93, 15.367], [2.738, 9.463, 15.287], [2.75, 3.234, 15.695], [-0.948, 10.705, 15.528], [0.25, 8.205, 15.771], [-2.297, 6.956, 15.649], [-4.678, 5.68, 15.848], [1.448, 5.614, 15.664], [3.321, 5.098, 17.678], [-4.086, 7.566, 17.756], [0.86, 10.018, 17.757], [-0.381, 6.318, 17.693], [-1.613, 2.625, 17.675], [2.092, 7.561, 17.695], [0.841, 3.83, 17.675], [5.756, 6.337, 17.716], [-1.609, 8.798, 17.724], [-2.825, 5.075, 17.744], [3.93, 6.937, 19.767], [2.693, 3.258, 19.774], [-4.685, 5.704, 19.794], [0.237, 8.159, 19.779], [-0.985, 4.475, 19.778], [1.461, 5.7, 19.78], [0.22, 2.012, 19.796], [-0.988, 10.632, 19.782], [-2.229, 6.941, 19.786], [2.717, 9.4, 19.806], [3.326, 5.089, 21.834], [-4.071, 7.559, 21.809], [0.842, 10.02, 21.84], [-0.385, 6.3, 21.878], [-1.598, 2.653, 21.887], [2.086, 7.551, 21.805], [0.828, 3.851, 21.865], [5.773, 6.322, 21.84], [-1.604, 8.787, 21.842], [-2.813, 5.101, 21.87]]}, "structure_relaxed_in_r2scan": {"lattice_angstrom": [[6.157, 6.157, 0.0], [-6.157, 6.157, 0.0], [0.482, 1.386, 38.325]], "species": ["Zr", "Zr", "Pt", "Pt", "Pt", "Pt", "Zr", "Zr", "Zr", "Pt", "Pt", "Pt", "Pt", "Pt", "Pt", "Pt", "Pt", "Pt", "Si", "Si", "Si", "Si", "Si", "Si", "Si", "Si", "C", "C", "C", "C", "C", "C", "C", "C", "Si", "Si", "Si", "Si", "Si", "Si", "Si", "Si", "C", "C", "C", "C", "C", "C", "C", "C", "Si", "Si", "Si", "Si", "Si", "Si", "Si", "Si", "C", "C", "C", "C", "C", "C", "C", "C", "Si", "Si", "Si", "Si", "Si", "Si", "Si", "Si", "C", "C", "C", "C", "C", "C", "C", "C", "Si", "Si", "Si", "Si", "Si", "Si", "Si", "Si", "C", "C", "C", "C", "C", "C", "C", "C", "Si", "Si", "Si", "Si", "Si", "Si", "Si", "Si", "C", "C", "C", "C", "C", "C", "C", "C", "Si", "Si", "Si", "Si", "Si", "Si", "Si", "Si", "C", "C", "C", "C", "C", "C", "C", "C", "Si", "Si", "Si", "Si", "Si", "Si", "Si", "Si", "C", "C", "C", "C", "C", "C", "C", "C", "Si", "Si", "Si", "Si", "Si", "Si", "Si", "Si", "C", "C", "C", "C", "C", "C", "C", "C", "Si", "Si", "Si", "Si", "Si", "Si", "Si", "Si", "C", "C", "C", "C", "C", "C", "C", "C", "Si", "Si", "Si", "Si", "Si", "Si", "Si", "Si", "Pt", "Pt", "Pt", "Pt", "Pt", "Pt", "Pt", "Pt", "Si", "Pt", "Pt", "Zr", "Zr", "Pt", "Zr", "Pt", "Zr", "Pt", "Zr", "Pt", "Pt", "Pt", "Pt", "Pt", "Pt", "Pt", "Pt", "Pt", "Pt", "Pt", "Pt", "Pt", "Pt", "Pt", "Zr", "Zr", "Zr", "Zr", "Zr", "Pt", "Pt", "Pt", "Pt", "Pt", "Pt", "Pt", "Pt", "Pt", "Pt"], "cartesian_positions_angstrom": [[1.008, 4.247, -14.337], [2.107, 8.092, -14.334], [0.973, 10.506, -14.552], [-4.021, 7.99, -14.559], [3.395, 5.612, -14.514], [-0.283, 6.722, -14.518], [-2.751, 5.638, -14.194], [-0.296, 0.544, -14.185], [-1.525, 9.244, -14.25], [-1.521, 3.093, -14.383], [-3.169, 4.06, -12.124], [0.09, 2.116, -12.114], [0.0, 10.656, -12.097], [-3.077, 7.82, -12.096], [-0.123, 5.101, -12.09], [3.186, 7.211, -12.074], [3.146, 4.568, -12.074], [-0.062, 7.745, -12.07], [-1.455, 1.582, -10.381], [-1.626, 4.574, -10.379], [1.518, 4.628, -10.396], [1.555, 7.688, -10.387], [-4.588, 7.722, -10.345], [1.513, 10.749, -10.345], [-1.495, 10.755, -10.317], [-1.583, 7.716, -10.317], [-1.54, 3.078, -9.245], [4.637, 6.176, -9.27], [-1.559, 6.137, -9.269], [-4.618, 6.157, -9.281], [1.538, 6.156, -9.26], [1.527, 3.1, -9.251], [1.55, 9.217, -9.248], [-1.539, 9.236, -9.204], [-0.006, 6.146, -8.183], [3.083, 6.168, -8.184], [0.006, 0.003, -8.17], [-3.084, 6.154, -8.17], [0.001, 3.084, -8.161], [-3.08, 3.074, -8.16], [3.071, 3.092, -8.157], [0.006, 9.224, -8.156], [0.002, 1.538, -7.076], [-3.08, 4.619, -7.076], [3.08, 7.696, -7.076], [-0.001, 4.618, -7.075], [-3.089, 7.696, -7.078], [0.01, 10.776, -7.078], [-0.003, 7.684, -7.077], [3.082, 4.631, -7.077], [1.538, 7.691, -5.99], [1.54, 4.624, -5.99], [4.618, 7.695, -5.989], [-1.543, 7.694, -5.992], [4.621, 4.62, -5.992], [-1.539, 4.62, -5.988], [-4.616, 4.618, -5.985], [1.537, 1.54, -5.986], [-1.539, 3.079, -4.899], [-1.541, 6.158, -4.897], [-4.618, 6.158, -4.896], [1.54, 3.082, -4.899], [1.539, 6.157, -4.895], [1.538, 9.233, -4.899], [-1.539, 9.236, -4.901], [4.62, 6.157, -4.897], [0.0, 0.0, -3.81], [0.0, 3.079, -3.81], [-3.079, 3.079, -3.81], [-3.079, 6.157, -3.81], [3.079, 3.079, -3.81], [3.079, 6.157, -3.81], [0.0, 6.157, -3.81], [0.0, 9.236, -3.81], [0.0, 1.539, -2.721], [0.0, 4.618, -2.721], [-3.079, 4.618, -2.721], [-3.079, 7.696, -2.721], [3.079, 4.618, -2.721], [3.079, 7.696, -2.721], [0.0, 7.696, -2.721], [0.0, 10.775, -2.721], [1.539, 10.775, -1.633], [1.539, 1.539, -1.633], [4.618, 7.696, -1.633], [-1.539, 4.618, -1.633], [-1.539, 7.696, -1.633], [4.618, 4.618, -1.633], [1.539, 4.618, -1.633], [1.539, 7.696, -1.633], [-4.618, 6.157, -0.544], [1.539, 3.079, -0.544], [-1.539, 3.079, -0.544], [-1.539, 6.157, -0.544], [-1.539, 9.236, -0.544], [4.618, 6.157, -0.544], [1.539, 6.157, -0.544], [1.539, 9.236, -0.544], [-3.079, 3.079, 0.544], [-3.079, 6.157, 0.544], [0.0, 0.0, 0.544], [0.0, 3.079, 0.544], [0.0, 6.157, 0.544], [0.0, 9.236, 0.544], [3.079, 3.079, 0.544], [3.079, 6.157, 0.544], [-3.079, 4.618, 1.633], [-3.079, 7.696, 1.633], [0.0, 1.539, 1.633], [0.0, 4.618, 1.633], [0.0, 7.696, 1.633], [0.0, 10.775, 1.633], [3.079, 4.618, 1.633], [3.079, 7.696, 1.633], [4.618, 7.696, 2.721], [-1.539, 4.618, 2.721], [-4.618, 4.618, 2.721], [1.539, 1.539, 2.721], [1.539, 4.618, 2.721], [1.539, 7.696, 2.721], [-1.539, 7.696, 2.721], [4.618, 4.618, 2.721], [-1.539, 3.079, 3.81], [-1.539, 6.157, 3.81], [-4.618, 6.157, 3.81], [1.539, 3.079, 3.81], [1.539, 6.157, 3.81], [1.539, 9.236, 3.81], [-1.539, 9.236, 3.81], [4.618, 6.157, 3.81], [-0.001, -0.0, 4.898], [0.001, 3.078, 4.899], [-3.079, 3.078, 4.898], [-3.079, 6.156, 4.898], [3.079, 3.079, 4.899], [3.079, 6.158, 4.898], [0.0, 6.157, 4.897], [-0.001, 9.236, 4.899], [-0.005, 10.776, 5.99], [3.077, 7.697, 5.99], [0.005, 4.619, 5.989], [3.079, 4.619, 5.989], [-0.0, 7.695, 5.988], [0.001, 1.538, 5.99], [-3.078, 4.618, 5.991], [-3.077, 7.694, 5.989], [1.534, 10.771, 7.075], [-1.534, 4.622, 7.074], [-1.541, 1.539, 7.076], [-1.537, 7.696, 7.078], [-4.615, 7.693, 7.078], [4.613, 4.618, 7.083], [1.545, 4.62, 7.08], [1.536, 7.692, 7.077], [1.555, 3.079, 8.163], [-1.536, 9.232, 8.171], [-1.531, 3.084, 8.161], [-4.622, 6.15, 8.166], [1.526, 9.228, 8.164], [4.603, 6.161, 8.172], [-1.527, 6.158, 8.171], [1.542, 6.158, 8.18], [3.09, 3.075, 9.269], [-3.085, 3.079, 9.222], [0.02, 3.074, 9.239], [6.142, 6.157, 9.251], [-3.074, 6.155, 9.241], [-0.01, 9.238, 9.272], [3.071, 6.152, 9.285], [0.01, 6.161, 9.272], [-3.08, 7.68, 10.339], [0.01, 1.547, 10.312], [-0.02, 10.776, 10.343], [3.094, 4.607, 10.373], [-3.082, 4.603, 10.311], [3.079, 7.729, 10.354], [0.023, 4.615, 10.35], [-0.004, 7.691, 10.387], [-4.62, 4.728, 11.398], [-1.578, 7.618, 11.468], [-4.628, 7.66, 11.445], [-1.505, 1.587, 11.421], [-1.54, 4.491, 11.363], [1.545, 4.552, 11.478], [-1.526, 10.783, 11.53], [1.547, 7.851, 11.462], [2.172, 6.223, 13.048], [-1.59, 5.884, 13.234], [4.802, 6.288, 13.2], [-4.612, 6.144, 13.221], [1.661, 3.015, 13.224], [1.033, 9.465, 13.218], [-1.811, 9.137, 13.281], [-1.38, 3.078, 13.269], [0.137, 7.303, 13.654], [3.828, 6.953, 15.65], [-1.063, 4.49, 15.646], [0.199, 1.966, 15.425], [2.716, 9.438, 15.337], [2.701, 3.241, 15.681], [-1.008, 10.697, 15.537], [0.222, 8.204, 15.762], [-2.365, 6.957, 15.614], [-4.734, 5.683, 15.784], [1.407, 5.619, 15.629], [3.271, 5.094, 17.669], [-4.127, 7.559, 17.725], [0.812, 10.018, 17.72], [-0.431, 6.318, 17.663], [-1.659, 2.632, 17.649], [2.051, 7.559, 17.687], [0.796, 3.842, 17.664], [5.72, 6.336, 17.702], [-1.654, 8.795, 17.708], [-2.887, 5.078, 17.714], [3.885, 6.943, 19.759], [2.645, 3.258, 19.762], [-4.736, 5.702, 19.778], [0.19, 8.161, 19.769], [-1.035, 4.473, 19.754], [1.414, 5.708, 19.778], [0.176, 2.017, 19.791], [-1.035, 10.633, 19.783], [-2.27, 6.937, 19.785], [2.666, 9.401, 19.796], [3.275, 5.1, 21.835], [-4.12, 7.556, 21.805], [0.798, 10.01, 21.842], [-0.427, 6.306, 21.857], [-1.653, 2.646, 21.868], [2.039, 7.553, 21.827], [0.787, 3.853, 21.86], [5.731, 6.324, 21.842], [-1.658, 8.787, 21.837], [-2.866, 5.1, 21.866]]}}], "notes_on_the_results": {"notes": ["the search could add or remove atoms at the chemical potentials given, as if from a reservoir, and the interface energy includes what that gained; had the two crystals been their only source, with pure elements left over, the same cells would give 1.95 J/m², or less if those elements reacted in turn"]}, "run_times": ["structure search with the learned potential PET-MAD (235 atoms): 982 s on 16 vCPUs (AMD EPYC).", "r²SCAN relaxation in our DFT code (235 atoms): 537 s on 16 vCPUs (AMD EPYC).", "r²SCAN single point in our DFT code (235 atoms): 2,084 s on 16 vCPUs (AMD EPYC)."]}